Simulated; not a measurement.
{"property": "core-level binding energies and their shifts (XPS)", "surface": "amorphous InGaZnO₄ with 6.9 OH per nm²", "species": "What this step leaves on the surface.", "step": "First ligand exchange, on amorphous InGaZnO₄ with 6.9 OH per nm²: SiMe₃(NMe₂) binds at O–H and loses NMe₂ as HNMe₂", "equation": "O–H* + SiMe₃(NMe₂) → O–SiMe₃* + HNMe₂", "notation": "A star marks what is bound to the surface. Me is methyl and NMe₂ is dimethylamido.", "molecules": ["SiMe₃(NMe₂), (dimethylamino)trimethylsilane (DMATMS)", "HNMe₂, dimethylamine"], "structure_from": "r²SCAN+rVV10 in our DFT code relaxed it, after a search with a learned potential. In that functional the step's energy is -1.07 eV, where a negative one is downhill. That doesn't show that the step occurs, and the product may have lower forms.", "series": ["Core levels after a step on several surfaces: SiMe₃(NMe₂) binds at X–H and loses NMe₂ as HNMe₂, changing the surface"], "slab": "The slab was cut from a glass that the learned potential PET-MAD-S 1.6 quenched from the melt, and that r²SCAN+rVV10 relaxed to zero stress. Its lower part is held, and carries three split water molecules. That potential placed the water, and annealed the slab, and r²SCAN+rVV10 then chose among several forms. Here its cell has 55 O, 12 Zn, 12 In, 12 Ga, 22 H, Si and 3 C in all, on 1.16 nm², which makes 0.86 of the added species per nm². This is one patch of 1.2 nm² of one glass, whose sites differ from each other and from other patches'. The clean face is metastable, as a rearranged form of a slab of 105 atoms lies about 0.4 eV lower in r²SCAN+rVV10.", "definition": "A binding energy is the energy that takes one electron out of that atom's core shell, with the other electrons relaxed and the nuclei held, as in the main line of an X-ray photoelectron spectrum (XPS). It counts from the clean face's vacuum level, with the substrate's own lines held where they are on the clean face, as spectra are aligned in practice. A measured spectrum counts from the sample's Fermi level, and so lies several eV lower, so it's the distances between the lines here, the substrate's included, that compare with one. A shift is this line less the other, so that a positive one is a higher binding energy. Its initial-state part is the change in the depth of the shell's Kohn–Sham level without a hole, and its final-state part is the rest, which is negative where the hole is better screened. Satellites, multiplets and vibrations are left out.", "method": "Plane-wave PAW DFT in VASP 6.6.1, in r²SCAN, HSE06 and PBEsol, all on that one structure, with a cutoff of 450 eV, real-space projectors, Gaussian smearing of 0.05 eV, the Γ point, and the Coulomb kernel cut off across the vacuum. The PAW files are O, Zn, In_d, Ga_d, H, Si_GW and C. Each energy is the difference of two self-consistent total energies, with and without the hole (ΔSCF). The hole is spherical and has no spin, and the rest of the core is frozen. The runs have no spin. The electron leaves the slab. Our own classical correction turns the thin slab, with a hole in every cell, into a thick solid with one hole. It treats the hole as a charge in a layered dielectric (after Komsa and Pasquarello, Phys. Rev. Lett. 110, 095505, 2013), whose permittivity is the slab's own answer to a field in r²SCAN. With a hole the bands' fillings are held, with few or no empty bands, so VASP's warnings of too few bands and of their order are expected. The energy is minimised until a step gains under 3 meV, or for at most 16 steps (twice, if those still gain over 30), in PBEsol from the ground state's orbitals, and then in each other functional from the last one's. That aims at the state which grows out of the ground state, though where the hole pulls an empty level down, electrons can drift into it. Charges are Bader's, from critic2, and count the hole's own. They're only a rough guide to a shift, since a hole makes its atom's basin swell, and the border between two atoms of one element moves easily. So a species' gain of Bader electrons overstates what the hole draws from the slab, most of all where its atom is bonded to the surface. A bond here is a distance within about 0.4 Å of the sum of two covalent radii. For H that is 0.3 Å, so a line's fragment may be named without an H that bridges to the surface.", "scale": "The calculation gives only differences, so each functional is made to match one measured line of each element, which no shift depends on: Si 2p3/2 at 107.1 eV in SiH4 gas (our estimate from the 107.3 eV that Ozaki et al., 2016 give for Si 2p, which we take for the doublet's centre); C 1s at 290.84 eV in CH4 gas (as given by Wang and Chong, 2025); O 1s at 539.9 eV in H2O gas (as given by Ozaki et al., 2016); Ga 2p3/2 at 1116.4 eV from the Fermi level in gallium (as given by the X-Ray Data Booklet), with HSE06 made to match r²SCAN on GaMe3 gas instead; In 3d5/2 at 443.9 eV from the Fermi level in indium (as given by the X-Ray Data Booklet), with HSE06 made to match r²SCAN on InMe3 gas instead; Zn 2p3/2 at 1021.8 eV from the Fermi level in zinc (as given by the X-Ray Data Booklet), with HSE06 made to match r²SCAN on ZnMe2 gas instead. ", "known_errors": "Our lab check was on OH, water and small molecules on oxides, half of them on TiO₂. r²SCAN missed 14 measured shifts between two lines of one element in one sample by 0.30 eV on average, or 11% of their mean size (HSE06 by 0.31 eV and PBEsol by 0.29 eV), and by 1.1 at most, and had the right sign in 14 of the 14 of 0.2 eV or more. It missed 4 distances between lines of unlike elements by 0.34 eV on average, or 0.16% (HSE06 by 0.26 eV and PBEsol by 0.53 eV), and by 0.5 at most. That met our own marks. It had no case like this one, with such a species on this sort of substrate, so these values' errors may be larger. The scale of Ga, In and Zn is set in a metallic crystal, and carries over to other materials less well. On such scales r²SCAN's binding energies of gases were off from measurements by -0.1 to +0.1 eV for Sn, -1.2 to -0.3 eV for Ti, -1.1 to -0.3 eV for Cr, +0.3 to +0.4 eV for Fe and +0.2 to +0.9 eV for Co (at most 0.3%), and no other element was tested. A distance between such a line and another element's has that error too, and shifts between like compounds should be surer. On the molecules by which we chose the PAW files, r²SCAN's shifts differed on average from those of all-electron PySCF, whose whole core relaxes, by 0.18 eV for Si (7%; 6 molecules; 0.11 eV in the final-state part alone), 0.05 eV for C (1%; 10 molecules; 0.03 eV in the final-state part alone), 0.03 eV for O (2%; 8 molecules; 0.05 eV in the final-state part alone), 0.04 eV for Ga (2%; 4 molecules; 0.29 eV in the final-state part alone), 0.04 eV for In (2%; 3 molecules; 0.08 eV in the final-state part alone) and 0.14 eV for Zn (6%; 3 molecules; 0.29 eV in the final-state part alone). In tests on a few insulators and semiconductors, a line moved by 0.03 eV on average and 0.16 at most with the holes twice as far apart, at the same coverage (21 holes, in PBEsol); by 0.03 eV on average and 0.10 at most with a thicker slab (9 holes, in PBEsol); by 0.01 eV on average and 0.08 at most with a finer k-mesh (15 holes, in PBEsol); by 0.03 eV on average and 0.13 at most with a cutoff of 600 eV and exact projectors (9 holes, in r²SCAN). Between our thin slabs of one compound, the distance of the substrate's own lines from each other varies by up to about 0.4 eV (0.7 in SrTiO₃). No shift of a surface species from a free molecule was checked against measurements, and such a one also has the error of the face's vacuum level. The lines are for this coverage, and include the field of the species in the other cells. In three PBEsol tests outside metals, a quarter of the coverage moved a line by 0.14 to 0.37 eV, or 14 to 27% of the species' change to the vacuum level. A line also depends on its structure: bonds 0.02 Å shorter moved one molecule's Hf 4f by 0.22 eV.", "substrate": {"about": "Its own lines are of a hole on one atom near the clean slab's middle, which is only 5 Å under its outermost atoms, moved by their initial-state shifts to the mean of that element's atoms there.", "binding_energy_eV": {"In 3d5/2": {"r²SCAN": 448.97, "HSE06": 449.05, "PBEsol": 448.82}, "Ga 2p3/2": {"r²SCAN": 1121.72, "HSE06": 1121.84, "PBEsol": 1121.49}, "Zn 2p3/2": {"r²SCAN": 1025.85, "HSE06": 1025.97, "PBEsol": 1025.75}, "O 1s": {"r²SCAN": 534.55, "HSE06": 534.54, "PBEsol": 534.64}}, "standard_deviation_of_those_atoms'_levels_in_r²SCAN_eV": {"In": 0.35, "Ga": 0.36, "Zn": 0.21, "O": 0.43}, "electronic_permittivity_in_the_slab's_middle_in_r²SCAN": 4.0, "change_of_the_vacuum_level_from_the_clean_face's_in_r²SCAN_eV": 0.09}, "lines": [{"line": "Si 2p3/2", "atom": "Si1", "which_is": "Si in C3H9Si, bonded to 3 C, and to O of the surface", "atoms_like_it_with_itself": 1, "bond_lengths_ang": {"C": [1.86, 1.87, 1.88], "surface O": [1.63]}, "height_over_the_clean_face's_outermost_heavy_atom_ang": 0.8, "binding_energy_eV": {"r²SCAN": 105.18, "HSE06": 105.23, "PBEsol": 105.09}, "shifts": [{"from": "free SiMe3(NMe2)'s Si bonded to N and 3 C", "eV": {"r²SCAN": -0.67, "HSE06": -0.65, "PBEsol": -0.77}, "initial-state_part_in_r²SCAN_eV": 0.13, "final-state_part_in_r²SCAN_eV": -0.8}], "in_r²SCAN": {"bader_charge_without_and_with_the_hole_e": [2.91, 2.27], "species'_gain_of_bader_electrons_with_the_hole": 0.24, "correction_for_the_hole's_images_already_included_eV": 3.04}}, {"line": "C 1s", "atom": "C2", "which_is": "C in C3H9Si, bonded to 3 H and Si", "atoms_like_it_with_itself": 3, "bond_lengths_ang": {"H": [1.09, 1.09, 1.09], "Si": [1.87]}, "height_over_the_clean_face's_outermost_heavy_atom_ang": 1.3, "binding_energy_eV": {"r²SCAN": 288.81, "HSE06": 288.87, "PBEsol": 288.79}, "shifts": [{"from": "free SiMe3(NMe2)'s C bonded to 3 H and Si", "eV": {"r²SCAN": -0.87, "HSE06": -0.83, "PBEsol": -0.95}, "initial-state_part_in_r²SCAN_eV": 0.0, "final-state_part_in_r²SCAN_eV": -0.87}], "in_r²SCAN": {"bader_charge_without_and_with_the_hole_e": [-0.68, -1.4], "species'_gain_of_bader_electrons_with_the_hole": 0.08, "range_of_the_like_atoms'_initial-state_shifts_from_this_one_eV": [-0.25, 0.03], "correction_for_the_hole's_images_already_included_eV": 3.11}}, {"line": "O 1s", "atom": "O3", "which_is": "surface O bonded to Ga, and to Si of the species", "atoms_like_it_with_itself": 1, "bond_lengths_ang": {"Ga": [1.77], "species Si": [1.63]}, "height_over_the_clean_face's_outermost_heavy_atom_ang": 0.4, "binding_energy_eV": {"r²SCAN": 535.51, "HSE06": 535.49, "PBEsol": 535.53}, "shifts": [{"from": "the substrate's own line", "eV": {"r²SCAN": 0.96, "HSE06": 0.96, "PBEsol": 0.89}, "initial-state_part_in_r²SCAN_eV": -0.21, "final-state_part_in_r²SCAN_eV": 1.17}], "in_r²SCAN": {"bader_charge_without_and_with_the_hole_e": [-1.47, -0.83], "correction_for_the_hole's_images_already_included_eV": 2.93}}], "agreement_of_the_functionals": {"shifts_whose_sign_they_agree_on": 3, "shifts_whose_sign_they_disagree_on": 0, "their_mean_span": "0.11 eV, or 13% of the shifts' mean size"}, "clean_face's_top_atoms'_binding_energies_in_r²SCAN_eV": ["O bonded to H, Ga and In, 2.7 Å deep: 535.99", "O bonded to H, Ga and In, 0.3 Å deep: 537.20", "O bonded to H and Ga, 0.0 Å deep: 536.09", "O bonded to H and Ga, 0.4 Å deep: 536.46", "O bonded to H and 2 Zn, 1.8 Å deep: 536.45", "O bonded to H, In and Zn, 0.5 Å deep: 535.83"], "structure": {"about": "In Å, with z along the outward normal. The atoms with lines are numbered, and the rest of the species and the slab's nearest atoms follow.", "cell_ang": [[10.829, 0.0, 0.0], [0.318, 10.751, 0.0], [0.0, 0.0, 25.0]], "atoms": ["Si1 0.00 0.00 0.00", "C2 -0.41 -1.74 0.54", "O3 1.59 0.02 -0.38", "C -0.35 1.20 1.38", "H -0.16 2.22 1.05", "H -1.39 1.14 1.71", "H 0.28 1.00 2.25", "C -1.02 0.51 -1.49", "H -2.10 0.35 -1.36", "H -0.71 0.05 -2.43", "H -0.89 1.59 -1.62", "H -0.17 -2.47 -0.23", "H -1.47 -1.87 0.80", "H 0.17 -2.00 1.43", "Ga 2.64 0.70 -1.63", "H -2.16 -1.82 -1.41", "H -2.51 3.19 -1.77", "O -0.24 3.87 -1.41", "O -1.64 -1.06 -4.66", "O -3.02 3.06 -2.58", "Ga -1.18 -2.42 -3.55", "O -2.30 -2.53 -2.05", "H -4.04 1.65 -3.04", "O 0.12 2.80 -4.09", "Ga 1.03 3.59 -2.68", "O 3.22 -0.64 -2.81", "Zn -1.80 2.97 -4.13", "O 2.34 2.34 -2.39", "O 0.70 -2.69 -3.28", "O 4.47 1.04 -1.34", "H -0.35 4.80 -1.20", "O 1.27 0.07 -5.09", "O 5.89 -1.35 -1.14", "O -4.56 0.96 -3.50"]}, "run_times": ["the ground state of a slab in VASP, in PBEsol and then r²SCAN and then HSE06, with its answer to a field (117 atoms): 2,245 s on 16 vCPUs (AMD EPYC).", "a core hole of a slab in VASP, in PBEsol and then r²SCAN and then HSE06, 3 runs (117 atoms): 924 to 1,191 s each on 16 vCPUs (AMD EPYC, Intel Xeon)."]}